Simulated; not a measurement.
{"formula": "Cs3HgI3", "space_group": "R-3", "property": "Bader charges", "method": {"name": "r²SCAN+rVV10, with Bader's analysis of the density", "program": "our DFT code", "known_error": "In our tests on over 100 crystals, our DFT code's and VASP's mean charges of an element differed by 0.01 e in the median, and by about 0.3 e at most, in perchlorates, where our DFT code's match a calculation with all the electrons."}, "notes": ["A Bader charge is not an oxidation state: in a salt it's usually smaller, and in an alloy it also counts how the atoms share the space.", "Our own script averages the atoms' charges, and gives any maximum of the density on a bond between two like atoms of a non-metal or metalloid to those atoms.", "The values leave out spin–orbit coupling.", "The remaining notes are on the crystal's structure and ground state.", "The gap in r²SCAN+rVV10 is typically 20 to 30% too narrow, by our tests.", "With spin–orbit coupling a gap in r²SCAN+rVV10 is usually too narrow, so it needn't be nearer the real one than the gap without."], "values": {"mean_charges_e": {"Cs": 0.82, "Hg": -0.05, "I": -0.8}, "mean_basin_volumes_Å3": {"Cs": 41.0, "Hg": 48.2, "I": 60.4}}, "structure": {"cell": {"a": 11.255, "c": 22.871}, "sites": [["Cs", "18f", -0.0007, 0.335, 0.0828], ["Hg", "6c", 0, 0, 0.3335], ["I", "18f", -0.0007, 0.332, 0.9166]], "relaxed_in": "r²SCAN+rVV10", "starting_structure": "a calculated one from the Alexandria database"}, "ground_state": {"method": "r²SCAN+rVV10", "program": "our DFT code", "energy_above_hull_meV_per_atom": 141, "magnetic_order": "none"}, "notes_on_the_results": {"notes": ["The basins leave out 16% of the cell, where the density is under 0.001 electrons per bohr³."]}, "run_times": {"this_property": ["Our DFT code, r²SCAN+rVV10 single point with Bader charges (14 atoms, 4×4×4 k-mesh): 28 s on 16 vCPUs (Intel Xeon)."]}}